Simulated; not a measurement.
{"formula": "Zn3BeO4", "space_group": "Pmn2_1", "property": "point defect", "of": {"defect": "F on O's site", "site": ["O", "2a", 0, 0.1199, 0.6066]}, "method": {"name": "HSE06 supercell at one k-point, with the atoms held where r²SCAN left them after a search in PBEsol, and corrected for its size", "program": "VASP 6.6.1, with our DFT code for the band gap and the permittivities, and pydefect 0.10.1 for the correction"}, "notes": ["Only the nearest neighbours are listed, so longer bonds may be left out.", "The remaining notes are on the crystal's structure and ground state.", "The gap of an oxide of Zn, Cd, In or tetravalent Sn in r²SCAN is often half the real one."], "caution": "Some of these results are doubtful; see the notes after them.", "values": {"host_band_gap_eV": 3.48, "stable_charges": [1, 0], "transition_levels": [{"charges": "+1/0", "above_valence_band_eV": 3.43, "below_conduction_band_eV": 0.06, "kind": "shallow donor"}]}, "structure": {"cell": {"a": 6.163, "b": 5.35, "c": 5.011}, "sites": [["Zn", "2a", 0, 0.1536, 0], ["Zn", "4b", 0.2476, 0.3283, 0.4979], ["Be", "2a", 0, 0.8273, 0.4966], ["O", "2a", 0, 0.1199, 0.6066], ["O", "2a", 0, 0.8229, 0.1689], ["O", "4b", 0.2231, 0.6817, 0.6047]], "relaxed_in": "r²SCAN", "starting_structure": "a calculated one from the Alexandria database"}, "ground_state": {"method": "r²SCAN", "program": "our DFT code", "energy_above_hull_meV_per_atom": 23, "magnetic_order": "none"}, "notes_on_the_results": {"notes": ["Charges from +1 to −1 were calculated, in a supercell of 64 atoms whose images lie 9.6 Å apart. There, at one mean-value k-point, away from Γ, VASP relaxed 13 defect structures with PBEsol, and then, with r²SCAN, the best at each charge that the defect held. A relaxation stops, often at its first step in the second functional, once it is predicted to gain under 4 meV more in the first or 8 meV in the second, and that gain is counted. One that runs out of steps may have up to 50 meV left. The size correction (after Kumagai and Oba) uses a static permittivity of 8.3 to 9.0 by axis. Of three sites it is on the one that is lowest at a charge of +1, by 0.00 and 0.01 eV in PBEsol. Its other charges were started only there, and on another site its levels may differ.", "VASP then ran HSE06 on two of the defect's structures and on the perfect cell, with the atoms held. Those are the states that were stable in r²SCAN or might become so, and the hybrid hasn't tested any other charge. The valence-band top is the perfect cell's highest level, moved by r²SCAN's step from its k-point to the true top, and the gap of 3.5 eV is HSE06's by our DFT code.", "As the Fermi level rises through the gap, the defect's charge goes from +1 to 0. (+1/0) is shallow: no deeper state of its electron was found, and a hydrogen-like model with a calculated band mass of 0.3 free-electron masses binds it by roughly 0.055 eV. No negative state was found to be stable in the gap.", "Counting from the valence-band top, the study from r²SCAN's energies, in the same gap, has (+1/0) shallow, about 0.055 eV from the conduction-band bottom by a hydrogen-like model.", "At a charge of +1, it has 1 Be at 1.77 Å and 3 Zn at 2.16 to 2.22 Å, where O had 1 Be at 1.66 Å and 3 Zn at 1.97 Å.", "In HSE06 some of the charge is in a band at a charge of 0, so that state is left out.", "At a charge of −1 the extra electrons spread widely from each of the search's usual starting structures that settled in PBEsol, whose conduction band lies too low. So four distorted starting structures were relaxed again at a k-point where that band lies 0.91 eV higher. The lowest structure that kept those electrons localised was relaxed in r²SCAN at the usual k-point, and kept them there too.", "These further numbers aren't settled. A state at a charge of 0 isn't counted, since some of the charge is in a band. If it is counted, then by HSE06's own states, at +1 and 0, (+1/0) lies 0.47 eV inside the conduction band. The energy of so spread an electron depends on the cell. At its one k-point, the perfect crystal's lowest empty level lies 1.02 eV above the conduction-band bottom, and the electron gains up to 0.20 eV by exchange with itself.", "A shallow level's depth isn't the hybrid's own, since the model takes its mass and permittivity from the study in r²SCAN. HSE06 often makes so wide a gap too narrow, by a few tenths of an eV or, in the widest, by over 2 eV, so levels may lie further from one edge or both than is given, and one just inside the true gap may be missed.", "The remaining notes are on the crystal's structure and ground state.", "Learned potentials relaxed some other structures of this formula and put them higher, and DFT didn't calculate them, so one may still be lower."], "on_the_method": {"known_error": "Twenty donors' levels were 0.13 eV from measured ones on average, but the eight deeper than 0.1 eV were 0.3 off and the worst 1.2."}}, "run_times": {"this_property": ["Our DFT code, r²SCAN single point (16 atoms, 72 k-points): 12 s on 4 vCPUs (AMD EPYC).", "Our DFT code, HSE06 single point (16 atoms, 64 k-points): 37 s on 16 vCPUs (AMD EPYC).", "Our DFT code, r²SCAN single point with band energies (16 atoms, 108 k-points, bands at 4 k-points): 17 s on 4 vCPUs (AMD EPYC).", "Our DFT code, r²SCAN DFPT Γ-point phonons, permittivity and Born charges with their ground state (16 atoms, 96 k-points, further k-points of its own for the field's response): 62 s on 16 vCPUs (AMD EPYC).", "pydefect, finite-size charge corrections, 14 runs: 2 to 3 s each on 4 vCPUs (AMD EPYC), summing to 37 s.", "Its runs, timed or not, include those on the perfect crystal, and the semilocal search for the defect's structures."]}}